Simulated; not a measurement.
{"formula": "Li2CdSnS4", "space_group": "Pmn2_1", "property": "relaxed structure and formation energy", "method": {"name": "r²SCAN", "program": "dft", "known_error": "On compounds other than oxides and halides in our tests, it missed measured formation enthalpies by 0.06 eV per atom and volumes by 1.6% on average. Its competing phases and elements may have used any of our builds. Put on one zero, their energies agreed within 0.13 meV per atom in nine of ten, but about one magnetic run in fifty ended in another state."}, "notes": ["A learned potential took the relaxation's first steps, and DFT finished it. No distortion of lower symmetry was looked for, except any that an order of spins or orbitals brings, so the crystal may be unstable against one.", "The values with spin–orbit coupling rest on a further run, with no atom moved. All the others leave it out.", "The hull is built from a list of measured and predicted phases of these elements, in the same method. Most of those were relaxed by a learned potential and then loosely by DFT, which in a few left the potential's cell as it was.", "A label such as S1 counts that element's sites, in the structure's order.", "The formation energy is relative to bcc Li, hcp Cd, grey Sn and orthorhombic S₈.", "Our list of phases has no other structure of this formula, so none was compared.", "The gap in r²SCAN is typically 20 to 30% too narrow, by our tests."], "values": {"formation_energy_eV_per_atom": -1.015, "energy_above_hull_meV_per_atom": 0, "cohesive_energy_eV_per_atom": 3.43, "band_gap_eV": 2.47, "gap_is_direct": true, "least_direct_gap_eV": 2.47, "density_g_per_cm3": 3.39, "volume_Å3_per_atom": 22.84, "magnetic_order": "none", "formation_energy_with_spin_orbit_eV_per_atom": -1.013, "band_gap_with_spin_orbit_eV": 2.45, "least_direct_gap_with_spin_orbit_eV": 2.45, "dimensions_of_bonding": 3, "is_polar": true, "nearest_neighbours_Å": {"Sn–S": 2.4, "Li–S": 2.42, "Cd–S": 2.54}, "neighbours": {"Li": "4 S (1 at 2.42, 1 at 2.44 and 2 at 2.45 Å) [LiS₄ tetrahedron]", "Cd": "4 S (1 at 2.54 and 3 at 2.56 Å) [CdS₄ tetrahedron]", "Sn": "4 S (1 at 2.40 and 3 at 2.41 Å) [SnS₄ tetrahedron]", "S1": "1 Sn at 2.40 Å, 2 Li at 2.44 Å and 1 Cd at 2.56 Å", "S2": "1 Sn at 2.41 Å, 2 Li at 2.42 Å and 1 Cd at 2.54 Å", "S3": "1 Sn at 2.41 Å, 2 Li at 2.45 Å and 1 Cd at 2.56 Å"}, "shortest_distances_of_other_pairs_Å": {"Li–Cd": 3.97, "Li–Li": 3.97, "Cd–Sn": 3.98, "Li–Sn": 3.99}, "lowest_mixture_of_other_formulas": [{"formula": "Li4CdSn2S7", "space_group": "Cc", "share_of_atoms": 0.875, "formation_energy_eV_per_atom": -1.033, "structure_is_from": "OQMD"}, {"formula": "CdS", "space_group": "P6_3mc", "share_of_atoms": 0.125, "formation_energy_eV_per_atom": -0.81, "structure_is_from": "the Materials Project"}], "energy_above_that_mixture_meV_per_atom": -11}, "measured": ["Measured at an unlisted temperature: a = 7.956 Å, b = 6.968 Å and c = 6.489 Å (Lekse et al., Inorganic Chemistry, 2009; COD 4302974). The relaxed volume is 1.6% larger. In the measured cell, the relaxed fractional coordinates put every atom within 0.03 Å of its measured place.", "Measured: band gap 3.26 eV (powder, diffuse reflectance).", "Measured: band gap 3.26 eV (orthorhombic).", "Measured: volume 22.48 Å³/atom (296 K, diffraction)."], "structure": {"cell": {"a": 8, "b": 6.988, "c": 6.536}, "sites": [["Li", "4b", 0.2482, 0.1684, 0], ["Cd", "2a", 0, 0.3419, 0.5], ["Sn", "2a", 0, 0.6698, 0.9977], ["S", "2a", 0, 0.3424, 0.1089], ["S", "2a", 0, 0.6847, 0.63], ["S", "4b", 0.2408, 0.8375, 0.1257]], "relaxed_in": "r²SCAN", "before_relaxation": {"source": "a measured one from the Crystallography Open Database", "space_group": "Pmn2_1", "cell": {"a": 7.956, "b": 6.968, "c": 6.489}, "sites": [["Li", "4b", 0.2453, 0.1676, 0], ["Cd", "2a", 0, 0.3428, 0.4994], ["Sn", "2a", 0, 0.6699, 0.996], ["S", "2a", 0, 0.3441, 0.1067], ["S", "2a", 0, 0.6848, 0.6286], ["S", "4b", 0.2407, 0.8368, 0.1234]]}}, "notes_on_the_results": {"notes": ["Through its 4 S, Li shares corners with 4 Li (Li–S–Li 109 to 113°), 4 Cd and 4 Sn. Through its 4 S, Cd shares corners with 8 Li and 4 Sn. Through its 4 S, Sn shares corners with 8 Li and 4 Cd.", "The relaxed crystal is itself among the listed phases, one from the Materials Project, and the Materials Project or the COD lists a sample in its space group.", "No moments survive from a start with parallel spins.", "The band gap is direct, at Γ."]}, "run_times": {"relaxation_and_ground_state": ["r²SCAN single point, 3 runs (16 atoms): from 11 s (3×3×3 k-mesh) to 25 s (120 k-points) on 4 vCPUs (AMD EPYC), summing to 59 s.", "r²SCAN relaxation (16 atoms, 36 k-points, 4 steps): 10 s on 16 vCPUs (AMD EPYC).", "r²SCAN single point with band energies (16 atoms, 36 k-points, bands at 66 k-points): 18 s on 16 vCPUs (AMD EPYC).", "r²SCAN single point with band energies (16 atoms, 36 k-points, bands at 4 k-points): 14 s on 4 vCPUs (AMD EPYC).", "r²SCAN+SOC single point with band energies (16 atoms, 3×3×3 k-mesh, bands at 11 k-points): 18 s on 16 vCPUs (AMD EPYC).", "Together these used 17 vCPU-minutes."]}}